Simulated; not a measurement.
{"formula": "La2TiVO6", "space_group": "P2_1/c", "property": "effective masses", "method": {"name": "r²SCAN+U without spin–orbit coupling or phonons, as the bare bands' conductivity masses, averaged over each edge's carriers at 300 K", "program": "The DFT code and BoltzTraP2 26.3.1"}, "notes": ["A carrier's mass is the harmonic mean over directions.", "The distance to the next band is the least at one k-point, among the states within 0.1 eV of the edge.", "The moments are held in their order, which a real crystal may have lost at 300 K. Another order, even of nearly the same energy, can halve or double a heavy mass.", "These masses can depend strongly on the U, and with the same U two codes differed by a quarter in one of our tests. Real carriers in such a crystal may hop as small polarons, which are left out.", "Coordinates of k are in the reciprocal axes of the conventional cell.", "The remaining notes are on the crystal's structure and ground state.", "In our tests on oxides, the gap in r²SCAN with a U missed measured ones by 0.5 eV on average, and was about as often too wide as too narrow.", "r²SCAN+U can choose the wrong magnetic order, or give one to a crystal that really has none."], "caution": "Some of these results are doubtful; see the notes after them.", "structure": {"cell": {"a": 5.577, "b": 5.636, "c": 9.668, "beta": 125.15}, "sites": [["La", "4e", 0.2431, 0.0389, 0.7506], ["Ti", "2a", 0, 0, 0], ["V", "2d", 0.5, 0, 0.5], ["O", "4e", 0.1579, 0.2184, 0.4562], ["O", "4e", 0.2396, 0.7032, 0.4586], ["O", "4e", 0.3223, 0.0203, 0.2419]], "relaxed_in": "r²SCAN+U (U = 1.4 eV on Ti and 1 eV on V)", "starting_structure": "a calculated one from the Alexandria database"}, "values": {"electron_mass_mₑ": 2.6, "electron_masses_by_direction_mₑ": {"along b": 1.5, "at 4° from a": 2.3, "at 4° from the normal to the ab plane": 20}, "electron_density_of_states_mass_mₑ": 3.4, "effective_density_of_conduction_states_at_300_K_per_cm3": 1.6e+20, "conduction_bottom_at": "zone-boundary point k = (0.5, 0, 0)", "distance_to_the_next_conduction_band_of_its_spin_eV": 0.04, "hole_mass_mₑ": 5.9, "hole_masses_by_direction_mₑ": {"along b": 3.7, "along a": 4.8, "normal to the ab plane": 38}, "hole_density_of_states_mass_mₑ": 7.5, "effective_density_of_valence_states_at_300_K_per_cm3": 5.2e+20, "valence_top_at": "zone-boundary point k = (0.5, 0.5, 0)", "distance_to_the_next_valence_band_of_its_spin_eV": 0.03}, "ground_state": {"method": "r²SCAN+U", "program": "dft", "energy_above_hull_meV_per_atom": 0, "magnetic_order": "antiferromagnetic"}, "notes_on_the_results": {"notes": ["HSE06 puts the conduction bottom at Γ, so the electrons' masses may differ from these.", "The gap of these bands, 1.03 eV, is well under HSE06's, 1.73, but HSE06 can overstate the gaps of such compounds, so either may be the nearer.", "The remaining notes are on the crystal's structure and ground state.", "The lowest calculated mixture of competing phases rests on the fitted energy of V, with which that metal's compounds are usually off by 0.1 eV for each of its atoms, and seldom by over 0.3. Alloys and other metal-rich compounds of V are left out in r²SCAN+U, and one of them might lower the mixture."], "on_the_method": {"known_error": "We have no test on magnets or on bands as narrow as its holes', whose masses depend strongly on the functional and the U, and whose real carriers often hop as small polarons."}}, "run_times": {"this_property": ["r²SCAN+U single point with band energies, 5 runs (20 atoms, 150 k-points, spin-polarised): from 34 s (bands at 110 k-points) to 89 s (bands at 320 k-points) on 16 vCPUs (AMD EPYC), summing to 5.4 min.", "BoltzTraP2, band interpolation and Boltzmann transport (20 atoms, 18 bands, 629 irreducible k-points): 9 s on 4 vCPUs (AMD EPYC).", "Together these used 88 vCPU-minutes."]}}